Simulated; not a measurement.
{"formula": "Sr2SnTe4", "space_group": "Ama2", "property": "refractive index and optical absorption", "method": {"name": "r²SCAN+rVV10 by independent particles, moved to HSE06's gap, without excitons, local fields, phonons or spin–orbit coupling", "program": "dft", "known_error": "In our tests on 54 crystals with direct gaps over 1.2 eV, it missed the refractive index measured below the gap by 3% on average, while Abbe numbers were about a quarter too high, and absorption near the edge was often only half the measured."}, "notes": ["If p, d or f levels of Te form a band edge, spin–orbit coupling mixes them, which can brighten a weak or forbidden transition, though not one that parity forbids.", "The onsets share the error of HSE06's gap. In our tests on 150 semiconductors to which it gave 1 to 4 eV, HSE06 missed the measured gap by 0.3 eV on average, and was up to about 1 eV too narrow in ionic ones.", "Coordinates of k are in the reciprocal axes of the conventional cell.", "The remaining notes are on the crystal's structure and ground state.", "Without spin–orbit coupling, a narrow gap in r²SCAN+rVV10 of a compound of Sb, Te, Hg or Tl can be too wide as well as too narrow.", "With spin–orbit coupling a gap in r²SCAN+rVV10 is usually too narrow, so it needn't be nearer the real one than the gap without."], "caution": "Some of these results are doubtful; see the notes after them.", "structure": {"cell": {"a": 11.284, "b": 11.349, "c": 8.068}, "sites": [["Sr", "4a", 0, 0, 0], ["Sr", "4b", 0.25, 0.2034, 0.4517], ["Sn", "4b", 0.25, 0.2764, 0.9721], ["Te", "4b", 0.25, 0.0628, 0.8021], ["Te", "4b", 0.25, 0.4452, 0.7276], ["Te", "8c", 0.0482, 0.2786, 0.1645]], "relaxed_in": "r²SCAN+rVV10", "starting_structure": "a guess, made by putting other elements into another crystal's structure, and relaxing or resizing it with learned potentials"}, "values": {"refractive_index_at_long_wavelengths": 2.74, "electronic_permittivity": 7.49, "refractive_index_at_589_nm": 3.29, "refractive_index_at_589_nm_by_polarisation": {"along a": 3.29, "along b": 3.21, "along c": 3.36}, "birefringence_at_long_wavelengths": 0.107, "birefringence_at_589_nm": 0.156, "abbe_number": null, "onset_of_direct_absorption_at_1_per_μm_eV": 2.21, "onset_above_band_gap_eV": 0.7, "onset_of_direct_absorption_at_10_per_μm_eV": 2.44, "direct_absorption_at_589_nm_per_μm": 0.45, "efficiency_of_an_ideal_solar_cell_0.5_μm_thick_by_direct_absorption_percent": 13.4}, "ground_state": {"method": "r²SCAN+rVV10", "program": "dft", "energy_above_hull_meV_per_atom": 48, "magnetic_order": "none"}, "notes_on_the_results": {"notes": ["Every transition is moved up by 0.41 eV, which makes the least direct gap 1.58 eV, as in HSE06. The band gap in HSE06 is 1.51 eV, and without phonons nothing is absorbed between the two.", "The transition across r²SCAN+rVV10's least direct gap, at the zone-boundary point k = (0, 1, 0), is forbidden or nearly so: its Kane energy 2|p|²/m is under 0.01 eV. The first transition at that point whose mean Kane energy is 1 eV or more lies 0.82 eV higher.", "Direct absorption that is under 1 per μm, but can still matter in a thick piece, begins at the least direct gap of 1.58 eV.", "The polarisations' onsets lie close together: their spread, from where one reaches 1 per μm to where all do, is 0.04 eV.", "Up to 9 eV, the mean ε₂, smoothed by 0.1 eV, has peaks of 9.5 at 2.8 eV and 12 at 5.1 eV.", "Light of 589 nm lies above the direct gap, so the index there is the real part of a complex one, which we haven't tested and which can change fast with the wavelength. The mean index rises by 0.6915 from 656 to 486 nm, for an Abbe number of 3.3, which doesn't count, since the crystal absorbs at or near those wavelengths.", "Sunlight (AM1.5G) offers 28.7 mA/cm² above the band gap of 1.51 eV, of which a film 500 nm thick on a mirror, with no reflection at its front, absorbs 12.2 by direct transitions. With only the radiative loss of a perfect absorber with that gap, a film's efficiency would be 13.4%.", "Spin–orbit coupling, which is left out, narrows the least direct gap by 0.07 eV, and may move the onsets by as much."]}, "run_times": {"this_property": ["HSE06 single point with band energies (14 atoms, 32 k-points, bands at 2 k-points): 32 s on 32 vCPUs (AMD EPYC).", "r²SCAN+rVV10 single point with independent-particle optics (14 atoms, 32 k-points, 206 bands, k·p interpolation between the k-points): 3.0 min on 4 vCPUs (AMD EPYC).", "r²SCAN+rVV10 single point with independent-particle optics (14 atoms, 32 k-points, 1 k-point for the optics, 45 empty bands): 75 s on 4 vCPUs (AMD EPYC).", "Together these used 34 vCPU-minutes."]}}